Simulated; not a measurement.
{"series": "Exchange of Br in GeBr4 with a co-reactant, in the gas", "what_changes": "the co-reactant", "about": "These values are gathered from the members' own records, and the series may have further members that aren't given here. A pair of members is compared in the methods that have both. The methods disagree on it if two put it in opposite orders, each by more than any stated margin, and it's otherwise too close to tell if one is within that margin. Signs are counted likewise. A percentage is null where the mean size is within the margin. Agreement between methods doesn't show that they're right.", "quantities": [{"quantity": "the reaction's enthalpy at 298 K, in kJ/mol", "methods_and_checks": ["Single points, in Gaussian bases, on PBE0-D3(BJ) structures, with shared vibrational and spin–orbit terms. CCSD(T) is in a triple-zeta basis, with MP2's correction to quadruple zeta. A member may never have been made. The check that follows covers only the members that are marked as within it. On 30 measured exchange enthalpies (nearly all the mean, per ligand, of replacing all of a centre's halides, methyls or hydrides with HF or water), ωB97M-V is off by a mean of 5 kJ/mol (11%), and passes the marks that were set beforehand."], "members": [{"member": "HF, which leaves F on the centre and gives H–Br", "note": "It's within the check.", "ωB97M-V": 12.9, "PBE0-D3(BJ)": 23.0, "r²SCAN-D4": 9.6, "ωB97M(2)": 14.9, "CCSD(T)": 18.6}, {"member": "NH3, which leaves NH2 on the centre and gives H–Br", "ωB97M-V": 48.0, "PBE0-D3(BJ)": 53.0, "r²SCAN-D4": 49.9, "ωB97M(2)": 48.8, "CCSD(T)": 45.9}, {"member": "H2O, which leaves OH on the centre and gives H–Br", "ωB97M-V": 35.1, "PBE0-D3(BJ)": 42.4, "r²SCAN-D4": 33.4, "ωB97M(2)": 35.3, "CCSD(T)": 35.2}, {"member": "H2S, which leaves SH on the centre and gives H–Br", "ωB97M-V": 23.4, "PBE0-D3(BJ)": 22.0, "r²SCAN-D4": 22.9, "ωB97M(2)": 24.2, "CCSD(T)": 22.7}], "agreement": {"margin": 4.0, "all methods": {"on_each_member's_sign": {"agree": 4, "disagree": 0}, "on_each_pair's_order": {"agree": 5, "disagree": 0, "too_close_to_tell": 1}}, "PBE0-D3(BJ) against ωB97M-V": {"on_each_member's_sign": {"agree": 4, "disagree": 0}, "on_each_pair's_order": {"agree": 5, "disagree": 0, "too_close_to_tell": 1}, "mean_difference": 5.25, "mean_absolute_difference_as_percent_of_the_mean_size": 19.9, "mean_absolute_difference_in_changes_between_members_as_percent_of_their_mean_size": 31.5}, "r²SCAN-D4 against ωB97M-V": {"on_each_member's_sign": {"agree": 4, "disagree": 0}, "on_each_pair's_order": {"agree": 6, "disagree": 0}, "mean_difference": -0.9, "mean_absolute_difference_as_percent_of_the_mean_size": 6.2, "mean_absolute_difference_in_changes_between_members_as_percent_of_their_mean_size": 14.4}, "ωB97M(2) against ωB97M-V": {"on_each_member's_sign": {"agree": 4, "disagree": 0}, "on_each_pair's_order": {"agree": 6, "disagree": 0}, "mean_difference": 0.95, "mean_absolute_difference_as_percent_of_the_mean_size": 3.2, "mean_absolute_difference_in_changes_between_members_as_percent_of_their_mean_size": 4.6}, "CCSD(T) against ωB97M-V": {"on_each_member's_sign": {"agree": 4, "disagree": 0}, "on_each_pair's_order": {"agree": 6, "disagree": 0}, "mean_difference": 0.75, "mean_absolute_difference_as_percent_of_the_mean_size": 7.2, "mean_absolute_difference_in_changes_between_members_as_percent_of_their_mean_size": 20.7}}}, {"quantity": "the saddle point's enthalpy over the separate reactants at 298 K, in kJ/mol", "methods_and_checks": ["Single points, in Gaussian bases, on PBE0-D3(BJ) structures, with shared vibrational and spin–orbit terms. CCSD(T) is in a triple-zeta basis, with MP2's correction to quadruple zeta. A member may never have been made. The check that follows covers only the members that are marked as within it. A check on 9 measured activation energies (of β-hydride elimination from alkyls of B, Al and Ga, and of the decay of SiH4, Si2H6 and GeH4) missed its marks, as only 5 gave a saddle in PBE0. With ωB97M-V added for such saddles, 9 of the same cases give one, and ωB97M-V is off by a mean of 10 kJ/mol (6.3%), and most on Si2H6, whose saddle lies under its products. Its changes between like molecules are 83% off, and too few are clear for a verdict. Any complex of the two reactants isn't calculated here. Where a Lewis acid meets a base such as NH3 or H2O, the barrier from their complex can be higher by 100 kJ/mol or more."], "members": [{"member": "HF, which leaves F on the centre and gives H–Br", "ωB97M-V": 117.4, "PBE0-D3(BJ)": 113.5, "r²SCAN-D4": 99.7, "ωB97M(2)": 125.1, "CCSD(T)": 131.9}, {"member": "NH3, which leaves NH2 on the centre and gives H–Br", "ωB97M-V": 65.8, "PBE0-D3(BJ)": 58.8, "r²SCAN-D4": 59.3, "ωB97M(2)": 67.4, "CCSD(T)": 68.5}, {"member": "H2O, which leaves OH on the centre and gives H–Br", "ωB97M-V": 95.3, "PBE0-D3(BJ)": 90.4, "r²SCAN-D4": 83.1, "ωB97M(2)": 99.4, "CCSD(T)": 103.0}, {"member": "H2S, which leaves SH on the centre and gives H–Br", "ωB97M-V": 134.4, "PBE0-D3(BJ)": 109.1, "r²SCAN-D4": 108.0, "ωB97M(2)": 137.7, "CCSD(T)": 137.3}], "agreement": {"margin": 4.0, "all methods": {"on_each_member's_sign": {"agree": 4, "disagree": 0}, "on_each_pair's_order": {"agree": 5, "disagree": 1}}, "PBE0-D3(BJ) against ωB97M-V": {"on_each_member's_sign": {"agree": 4, "disagree": 0}, "on_each_pair's_order": {"agree": 5, "disagree": 1}, "mean_difference": -10.3, "mean_absolute_difference_as_percent_of_the_mean_size": 10.0, "mean_absolute_difference_in_changes_between_members_as_percent_of_their_mean_size": 29.1}, "r²SCAN-D4 against ωB97M-V": {"on_each_member's_sign": {"agree": 4, "disagree": 0}, "on_each_pair's_order": {"agree": 6, "disagree": 0}, "mean_difference": -15.7, "mean_absolute_difference_as_percent_of_the_mean_size": 15.2, "mean_absolute_difference_in_changes_between_members_as_percent_of_their_mean_size": 28.6}, "ωB97M(2) against ωB97M-V": {"on_each_member's_sign": {"agree": 4, "disagree": 0}, "on_each_pair's_order": {"agree": 6, "disagree": 0}, "mean_difference": 4.17, "mean_absolute_difference_as_percent_of_the_mean_size": 4.0, "mean_absolute_difference_in_changes_between_members_as_percent_of_their_mean_size": 8.4}, "CCSD(T) against ωB97M-V": {"on_each_member's_sign": {"agree": 4, "disagree": 0}, "on_each_pair's_order": {"agree": 6, "disagree": 0}, "mean_difference": 6.95, "mean_absolute_difference_as_percent_of_the_mean_size": 6.7, "mean_absolute_difference_in_changes_between_members_as_percent_of_their_mean_size": 17.6}}}]}